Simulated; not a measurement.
{"formula": "K2InSi4O10(OH)", "space_group": "P2_1/m", "property": "Bader charges", "method": {"name": "r²SCAN, with Bader's analysis of the density", "program": "our DFT code", "known_error": "In our tests on over 100 crystals, our DFT code's and VASP's mean charges of an element differed by 0.01 e in the median, and by about 0.3 e at most, in perchlorates, where our DFT code's match a calculation with all the electrons."}, "notes": ["Sites are numbered by element in the order of the structure's list, and are given only where an element's atoms differ by 0.05 e or more.", "A Bader charge is not an oxidation state: in a salt it's usually smaller, and in an alloy it also counts how the atoms share the space.", "Our own script averages the atoms' charges, and gives any maximum of the density on a bond between two like atoms of a non-metal or metalloid to those atoms.", "The remaining notes are on the crystal's structure and ground state.", "The gap in r²SCAN is typically 20 to 30% too narrow, by our tests."], "structure": {"cell": {"a": 11.415, "b": 8.401, "c": 11.668, "beta": 112.24}, "sites": [["K", "2e", 0.0244, 0.25, 0.0282], ["K", "2e", 0.4328, 0.25, 0.0632], ["K", "2e", 0.5314, 0.25, 0.4603], ["K", "2e", 0.9163, 0.25, 0.4155], ["In", "4f", 0.2878, 0.5058, 0.2148], ["H", "2e", 0.2642, 0.25, 0.299], ["H", "2e", 0.5761, 0.25, 0.74], ["Si", "4f", 0.008, 0.5696, 0.2533], ["Si", "4f", 0.2202, 0.0633, 0.4703], ["Si", "4f", 0.2505, 0.5631, 0.8998], ["Si", "4f", 0.3905, 0.0584, 0.7366], ["O", "2e", 0.0487, 0.25, 0.7571], ["O", "2e", 0.1763, 0.25, 0.4649], ["O", "2e", 0.2588, 0.25, 0.2143], ["O", "2e", 0.4093, 0.25, 0.7246], ["O", "2e", 0.6641, 0.25, 0.7489], ["O", "2e", 0.7069, 0.25, 0.0903], ["O", "4f", 0.0874, 0.5351, 0.4018], ["O", "4f", 0.0899, 0.5425, 0.1716], ["O", "4f", 0.1123, 0.5533, 0.7851], ["O", "4f", 0.2473, 0.0123, 0.0221], ["O", "4f", 0.2676, 0.0028, 0.6143], ["O", "4f", 0.3229, 0.0336, 0.4119], ["O", "4f", 0.3542, 0.0302, 0.8577], ["O", "4f", 0.4867, 0.0362, 0.2547]], "relaxed_in": "r²SCAN", "starting_structure": "a measured one from the Crystallography Open Database"}, "values": {"mean_charges_e": {"K": 0.89, "In": 2.08, "H": 0.58, "Si": 3.33, "O": -1.62}, "charges_of_unlike_sites_e": {"O1": -1.69, "O2": -1.7, "O3": -1.27, "O4": -1.7, "O5": -1.28, "O6": -1.7, "O7": -1.69, "O8": -1.58, "O9": -1.69, "O10": -1.58, "O11": -1.69, "O12": -1.58, "O13": -1.69, "O14": -1.58}, "mean_basin_volumes_Å3": {"K": 20.0, "In": 11.5, "H": 1.8, "Si": 2.8, "O": 17.5}}, "ground_state": {"method": "r²SCAN", "program": "our DFT code", "energy_above_hull_meV_per_atom": 0, "magnetic_order": "none"}, "run_times": {"this_property": ["Our DFT code, r²SCAN single point with Bader charges (76 atoms, 48 k-points): 72 s on 16 vCPUs (AMD EPYC)."]}}